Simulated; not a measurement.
{"formula": "TiTaSbO6", "space_group": "P-1", "property": "electronic permittivity and Born charges", "method": {"name": "HSE06 perturbation theory, with the ions held, on the structure from r²SCAN", "program": "dft", "known_error": "In our tests of HSE06 on 19 crystals without moments, the electronic permittivity was typically 2% from the measured one, and at worst 35% too low."}, "notes": ["The indices and the reflectance, at normal incidence, hold well below the gap and above the vibrations, and the polarisability is by Clausius and Mossotti's relation. A single permittivity is a mean over directions, and the single index and the reflectance follow from the mean electronic permittivity. The principal indices are listed lowest first, and the birefringence is their spread.", "Tensors have x along a and y in the plane of a and b, and a Born tensor is that of the atom at its site's listed position, with a row for each direction of the field. An element's sites are numbered in the structure's order.", "The structure's stability wasn't tested in HSE06.", "The values leave out spin–orbit coupling.", "The remaining notes are on the crystal's structure and ground state.", "The gap in r²SCAN is typically 20 to 30% too narrow, by our tests."], "values": {"electronic_permittivity": 5.19, "refractive_index": 2.28, "principal_refractive_indices": [2.23, 2.251, 2.355], "birefringence": 0.125, "reflectance_below_the_gap": 0.152, "electronic_polarisability_Å3_per_formula_unit": 15.4, "electronic_permittivity_tensor": [[4.99, 0.09, 0.06], [0.09, 5.41, 0.2], [0.06, 0.2, 5.18]], "born_charges_e": [{"site": "Ti", "mean": 6.01, "tensor": [[6.18, 0.33, -0.07], [-0.19, 6.12, 0.38], [0.08, 0.26, 5.73]]}, {"site": "Ta", "mean": 7.07, "tensor": [[7.26, -0.03, 0.2], [0.58, 7.02, 0.31], [0.11, 0.11, 6.92]]}, {"site": "Sb", "mean": 4.17, "tensor": [[3.43, 0.03, 0], [0.03, 4.74, 0.25], [-0.02, 0.47, 4.34]]}, {"site": "O1", "mean": -2.9, "tensor": [[-2.91, -1.86, 0.29], [-2.18, -3.98, 0.3], [0.15, 0.11, -1.81]]}, {"site": "O2", "mean": -2.87, "tensor": [[-2.86, 1.68, -0.42], [2.09, -3.83, 0.36], [-0.32, 0.26, -1.94]]}, {"site": "O3", "mean": -2.92, "tensor": [[-3.42, -1.32, -1.2], [-1.21, -2.37, -0.33], [-1.3, -0.1, -2.98]]}, {"site": "O4", "mean": -2.94, "tensor": [[-3.24, 1.18, 1.12], [0.96, -2.44, -0.1], [1.15, 0.15, -3.12]]}, {"site": "O5", "mean": -2.74, "tensor": [[-2.21, 0.28, -1.19], [0.93, -2.58, -0.64], [-1.16, -0.59, -3.44]]}, {"site": "O6", "mean": -2.86, "tensor": [[-2.22, -0.28, 1.27], [-1.0, -2.68, -0.52], [1.31, -0.67, -3.68]]}]}, "structure": {"cell": {"a": 4.837, "b": 5.507, "c": 8.65, "alpha": 91.55, "beta": 106.26, "gamma": 90.38}, "sites": [["Ti", "2i", 0.0643, 0.3274, 0.1528], ["Ta", "2i", 0.4138, 0.1752, 0.8482], ["Sb", "2i", 0.2981, 0.7424, 0.4991], ["O", "2i", 0.0945, 0.9244, 0.7772], ["O", "2i", 0.1741, 0.4311, 0.7743], ["O", "2i", 0.2214, 0.6527, 0.0606], ["O", "2i", 0.3424, 0.1514, 0.063], ["O", "2i", 0.3502, 0.4161, 0.3625], ["O", "2i", 0.4863, 0.0865, 0.6365]], "relaxed_in": "r²SCAN", "starting_structure": "a calculated one from the Materials Project"}, "ground_state": {"method": "r²SCAN", "program": "dft", "energy_above_hull_meV_per_atom": 8, "magnetic_order": "none"}, "run_times": {"this_property": ["HSE06 single point (18 atoms, 24 k-points): 26 s on 16 vCPUs (Intel Xeon).", "HSE06 DFPT permittivity and Born charges with their ground state (18 atoms, 24 k-points, further k-points of its own for the field's response): 6.2 min on 16 vCPUs (Intel Xeon).", "Together these used 1.8 vCPU-hours."]}}